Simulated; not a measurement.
{"formula": "C10H8CdN6S2", "space_group": "Cmce", "property": "refractive index and optical absorption", "method": {"name": "r²SCAN+rVV10 by independent particles, moved to HSE06's gap, without excitons, local fields, phonons or spin–orbit coupling", "program": "dft", "known_error": "In our tests on 54 crystals with direct gaps over 1.2 eV, it missed the refractive index measured below the gap by 3% on average, while Abbe numbers were about a quarter too high, and absorption near the edge was often only half the measured."}, "notes": ["Local fields would lower the index and the absorption most for light polarised perpendicular to its layers. In our tests on four layered semiconductors, that index less the one within the layers was 0.2 to 0.6 too high, so a large birefringence may be half the real one, and a small one many times too small or of the wrong sign.", "The onsets share the error of HSE06's gap. In our tests on 150 semiconductors to which it gave 1 to 4 eV, HSE06 missed the measured gap by 0.3 eV on average, and was up to about 1 eV too narrow in ionic ones.", "Coordinates of k are in the reciprocal axes of the conventional cell.", "The remaining notes are on the crystal's structure and ground state.", "The gap in r²SCAN+rVV10 is typically 20 to 30% too narrow, by our tests."], "structure": {"cell": {"a": 9.979, "b": 14.988, "c": 8.576}, "sites": [["Cd", "4a", 0, 0, 0], ["C", "8e", 0.25, 0.0363, 0.25], ["C", "8e", 0.25, 0.2147, 0.25], ["C", "8f", 0, 0.1217, 0.6983], ["C", "16g", 0.1719, 0.1665, 0.1468], ["N", "8f", 0, 0.1167, 0.8363], ["N", "16g", 0.1687, 0.0772, 0.1501], ["H", "8e", 0.25, 0.2868, 0.25], ["H", "8e", 0.25, 0.4639, 0.25], ["H", "16g", 0.1102, 0.1991, 0.0596], ["S", "8f", 0, 0.1307, 0.5114]], "relaxed_in": "r²SCAN+rVV10", "starting_structure": "a measured one from the Crystallography Open Database"}, "values": {"refractive_index_at_long_wavelengths": 1.83, "electronic_permittivity": 3.35, "refractive_index_at_589_nm": 1.88, "refractive_index_at_589_nm_by_polarisation": {"along a": 1.71, "along b": 1.83, "along c": 2.08}, "birefringence_at_long_wavelengths": 0.329, "birefringence_at_589_nm": 0.366, "abbe_number": 23, "onset_of_direct_absorption_at_1_per_μm_eV": 3.35, "onset_above_band_gap_eV": 0.2, "onset_of_direct_absorption_at_10_per_μm_eV": 5.49, "direct_absorption_at_589_nm_per_μm": 0, "efficiency_of_an_ideal_solar_cell_0.5_μm_thick_by_direct_absorption_percent": 1.6}, "ground_state": {"method": "r²SCAN+rVV10", "program": "dft", "energy_above_hull_meV_per_atom": 245, "magnetic_order": "none"}, "notes_on_the_results": {"notes": ["Every transition is moved up by 0.86 eV, which makes the least direct gap 3.21 eV, as in HSE06. The band gap in HSE06 is 3.15 eV, and without phonons nothing is absorbed between the two.", "The transition across r²SCAN+rVV10's least direct gap, at a point near k = (0, 0, 0.2), is forbidden or nearly so: its Kane energy 2|p|²/m is under 0.01 eV. The first transition at that point whose mean Kane energy is 1 eV or more lies 2.63 eV higher.", "Some polarisation reaches 1 per μm at 3.31 eV, and each has done so by 3.46 eV. But they don't all reach it at once until 3.75 eV. By axis, it is first reached at 3.46 eV along a, 3.31 eV along b and 3.32 eV along c.", "Up to 10 eV, the mean ε₂, smoothed by 0.1 eV, has peaks of 0.59 at 4.5 eV, 8.4 at 6.5 eV and 1.3 at 8.6 eV.", "Sunlight (AM1.5G) offers 1.2 mA/cm² above the band gap of 3.15 eV, of which a film 500 nm thick on a mirror, with no reflection at its front, absorbs 0.6 by direct transitions. With only the radiative loss of a perfect absorber with that gap, a film's efficiency would be 1.6%.", "The remaining notes are on the crystal's structure and ground state.", "Its volume ends 6% smaller than in the measured structure from which it began. The calculation leaves out thermal and zero-point expansion."]}, "run_times": {"this_property": ["HSE06 single point with band energies (54 atoms, 3×3×3 k-mesh, bands at 8 k-points): 58 s on 32 vCPUs (AMD EPYC).", "r²SCAN+rVV10 single point with independent-particle optics, 2 runs (54 atoms, 36 k-points): 35 s (1 k-point for the optics, 73 empty bands) and 6.0 min (145 empty bands, k·p interpolation between the k-points) on 16 vCPUs (AMD EPYC).", "Together these used 2.3 vCPU-hours."]}}